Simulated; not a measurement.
{"formula": "SrYAuTe2S", "space_group": "Cmcm", "property": "band gap", "method": {"name": "HSE06, without phonons or spin–orbit coupling, but for the values that name the coupling", "program": "dft", "known_error": "In our tests on 150 semiconductors to which it gave 1 to 4 eV, HSE06 missed the measured gap by 0.3 eV on average, and was up to about 1 eV too narrow in ionic ones."}, "notes": ["The change that spin–orbit coupling makes to the gap is from HSE06 made self-consistent with it.", "In our tests on 16 gaps under 4 eV, HSE06 with the coupling was 0.2 eV narrower than measured on average, and it can be 1 eV narrower in an ionic crystal.", "Coordinates of k are in the reciprocal axes of the conventional cell."], "values": {"band_gap_eV": 1.37, "gap_type": "indirect", "valence_top_at": "Γ", "conduction_bottom_at": "zone-boundary point k = (0, 1, 0)", "least_direct_gap_eV": 1.47, "least_direct_gap_at": "Γ", "band_gap_with_spin_orbit_eV": 1.27, "least_direct_gap_with_spin_orbit_eV": 1.36}, "structure": {"cell": {"a": 4.285, "b": 14.453, "c": 10.531}, "sites": [["Sr", "4c", 0, 0.273, 0.25], ["Y", "4a", 0, 0, 0], ["Au", "4c", 0, 0.5203, 0.25], ["Te", "8f", 0, 0.3512, 0.5578], ["S", "4c", 0, 0.9234, 0.25]], "relaxed_in": "r²SCAN+rVV10", "starting_structure": "a calculated one from the Open Quantum Materials Database"}, "ground_state": {"method": "r²SCAN+rVV10", "program": "dft", "energy_above_hull_meV_per_atom": 98, "band_gap_eV": 0.99, "band_gap_with_spin_orbit_eV": 0.92, "magnetic_order": "none"}, "run_times": {"this_property": ["HSE06 single point with band energies (12 atoms, 81 k-points, bands at 5 k-points): 39 s on 16 vCPUs (AMD EPYC).", "HSE06 single point (12 atoms, 12 k-points): 11 s on 16 vCPUs (AMD EPYC).", "HSE06+SOC single point (12 atoms, 12 k-points): 58 s on 16 vCPUs (AMD EPYC).", "Together these used 29 vCPU-minutes."]}}